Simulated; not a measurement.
{"film": "amorphous Ga–Zn oxide (Ga:Zn = 2:1)", "defect": "an oxygen vacancy", "method": "Plane-wave PAW DFT in VASP 6.6.1, with the potentials In_d, Ga_d_GW, Zn, O and H, at 450 eV, in a periodic amorphous cell of about 72 metal atoms, made self-consistent at the one k-point (¼, ¼, ¼). Each run begins with a rough one in PBEsol, which in a charged cell gives a BRMIX warning, as it starts from neutral atoms. Every run is a single point at a structure that r²SCAN relaxed in our DFT code, in a cell that a learned potential had quenched. A defect's structure is a minimum from a search about one site. It needn't be the lowest there, nor its charge the stable one. The cell has one defect for about 100 O, and a uniform background cancels any charge. Its O are matched to the perfect film's by the least movement, which also names any vacant site, and a distance from the defect is from the nearest of that site and its H. r²SCAN and LAK are meta-GGAs, and HSE06 is a screened hybrid. A quadrupole coupling, as NMR sees it, is C_Q = eQV_zz/h, where V_zz is the largest principal value in size of the electric field gradient at the nucleus, with the atoms at rest and no spin. η is that tensor's asymmetry, from 0 to 1, and near 1 the sign of C_Q means little. Q is 2.85783 for ²H, −25.58 for ¹⁷O, 772 for ¹¹⁵In, 107 for ⁷¹Ga and 122 for ⁶⁷Zn, in mb (Pyykkö, Mol. Phys. 116, 1328, 2018), the last good to 8%. The cores are frozen, so their polarisation is left out. The atoms described are any H, any hydroxyl's O, the nearest metal to any H on metal and, where electrons are trapped, the nearby metal or pair of metals whose spheres gain most s electrons in r²SCAN. Beside an H, those must also match the metals that hold the electrons in our DFT code. If that leaves no O or no metal, the most changed one is added, which is that within 4 Å whose 1s level the defect moves most, up or down. In, Ga and Zn count as bonded to O within 2.65, 2.35 and 2.5 Å, and to H within 2.45, 2.2 and 2.25, and H to O within 1.3.", "film's_making": "The film is modelled by 8 cubic, periodic and stoichiometric cells of 168 atoms, with no surface and no hydrogen of their own. A learned potential cooled each from a melt, at 10 K/ps from 1,900 to 700 K, at no pressure. r²SCAN relaxed the cells to zero pressure, though a cube keeps a shear stress of about 1 GPa, and aged them: it put a vacancy (neutral, and +2) or a proton at each O, or a hydride beside each metal atom, relaxed, undid that and relaxed again, and kept any form that was over 0.04 eV lower with no O–O or metal–metal bond. A wider search can still find lower ones. A sputtered or ALD film isn't made so, and its structure may differ.", "known_errors": "Against PySCF's r²SCAN with all electrons in 11 small molecules, the gradients at In, Ga and Zn were on average 10 to 12% too small with the usual potentials, and 2 to 4% with semicore ones, which free the next s and p shells. With either they were about 4% too small at O, and 3% too large at H. In four cells of amorphous InGaZnO₄, semicore potentials raised In's by 10%, Ga's by 9% and Zn's by 4%. No value here is corrected for that. In five defects' cells with the usual potentials, a cutoff of 600 eV or four k-points moved an element's in r²SCAN by under 1% on average. No larger cell was tried, and no second code has repeated a film.", "lab_check": "Against seven measured couplings of Zn, Ga and O in crystalline oxides and hydroxides, r²SCAN's median miss was 20%, which misses our bar of 15%, LAK's 20% and HSE06's 18%. r²SCAN's were 20 to 26% too small at three Ga, 43% at the one Zn, and up to 17% too large at three O. With semicore potentials, which we tried afterwards, its median miss was 18%. We found none at In or H, or in a film.", "series": "Quadrupole couplings: oxygen vacancies in amorphous Ga–Zn oxide (Ga:Zn = 2:1)", "cell": {"name": "cell 7, site 140", "atoms_with_no_defect": "Ga48 Zn24 O96", "side_Å": 12.9, "film's_density_g/cm³": 5.08}, "charge": "+2", "metals_about_the_vacant_site_in_the_perfect_film": "Ga3", "atoms_within_4_Å_of_the_defect_or_described_below,_by_their_numbers_in_this_cell,_xyz_in_Å": "the vacant site: 0.00 0.00 0.00; O 147: -0.55 -0.36 1.61; Ga 14: -1.84 -0.81 0.22; Ga 18: 1.18 -0.44 2.16; O 76: -2.44 -0.51 -1.63; O 137: 2.29 -1.52 1.22; O 101: 2.91 0.69 -0.53; O 78: 1.18 0.02 -2.85; O 99: 0.86 2.71 -1.20; O 141: -1.69 -2.60 0.02; Ga 45: 1.98 1.44 -1.93; O 94: 1.58 1.36 2.39; O 105: -2.95 0.03 1.45; Ga 40: -1.79 0.27 3.01; Ga 17: 3.36 -1.13 -0.15; Ga 25: 1.52 -1.79 -2.87; Ga 32: -2.29 0.97 -2.84; Zn 62: 0.12 2.68 2.77; O 72: -2.54 2.43 -1.70; O 144: 0.14 -2.95 -2.61", "nuclei": [{"nucleus": "¹⁷O of atom 137", "is": "the most changed O within 4 Å", "neighbours_(and_how_many_O_each_metal_has)": "Ga at 1.79 Å (4 O), Ga at 1.82 Å (4 O), Zn at 2.10 Å (5 O)", "from_the_defect_Å": 3.01, "in_the_perfect_film": "Ga at 1.81 Å (4 O), Ga at 1.83 Å (4 O), Zn at 2.04 Å (5 O)", "moved_from_there_Å": 0.27, "in_the_perfect_film_in_r²SCAN": {"C_Q_MHz": 5.52, "η": 0.76}, "C_Q_MHz": {"r²SCAN": 5.13, "LAK": 4.71, "HSE06": 5.36}, "η": {"r²SCAN": 0.95, "LAK": 0.99, "HSE06": 0.96}}, {"nucleus": "⁷¹Ga of atom 17", "is": "the most changed metal within 4 Å", "neighbours": "O at 1.79, 1.84, 1.86 and 1.92 Å; nearest metal Ga at 2.86 Å", "from_the_defect_Å": 3.55, "in_the_perfect_film": "O at 1.81, 1.84, 1.88 and 1.91 Å; nearest metal Ga at 2.90 Å", "moved_from_there_Å": 0.21, "in_the_perfect_film_in_r²SCAN": {"C_Q_MHz": -21.6, "η": 0.79}, "C_Q_MHz": {"r²SCAN": -21.0, "LAK": -21.0, "HSE06": -21.9}, "η": {"r²SCAN": 0.95, "LAK": 0.95, "HSE06": 0.94}}], "other_atoms_within_4_Å": {"columns": "the atom (and its neighbours), its distance from the defect in Å, C_Q in MHz in the perfect film in r²SCAN, the same here in r²SCAN, LAK and HSE06, and η here in r²SCAN", "rows": ["O 147 (Ga3, was Ga2Zn2) 1.74 3.59 5.17 4.86 5.36 0.67", "Ga 14 (4 O) 2.02 -14.9 -28.5 -28.5 -29.7 1.00", "Ga 18 (4 O) 2.50 -9.9 16.9 16.9 17.4 0.76", "O 76 (Ga3) 2.98 6.31 7.05 6.67 7.22 0.08", "O 101 (Ga3) 3.04 6.06 6.28 5.88 6.48 0.53", "O 78 (Ga3) 3.08 6.59 5.71 5.32 5.91 0.41", "O 99 (Ga2Zn) 3.08 6.73 6.03 5.58 6.22 0.29", "O 141 (GaZn2) 3.10 -3.68 -4.32 -4.06 -4.48 0.79", "Ga 45 (4 O) 3.12 -14.5 23.6 23.6 24.5 0.03", "O 94 (Ga2Zn) 3.17 5.57 5.29 4.96 5.44 0.25", "O 105 (Ga3) 3.28 5.88 4.76 4.41 4.98 0.80", "Ga 40 (5 O) 3.51 -19.0 21.4 21.5 22.0 0.30", "Ga 25 (4 O) 3.71 -10.7 10.6 10.5 11.1 0.95", "Ga 32 (4 O) 3.78 15.2 17.5 17.6 18.3 0.52", "Zn 62 (4 O) 3.86 11.5 12.9 13.2 13.1 0.40", "O 72 (Ga2Zn) 3.90 4.96 5.25 4.77 5.47 0.38", "O 144 (Ga2Zn) 3.94 5.01 5.13 4.70 5.34 0.47"]}, "run_times": ["r²SCAN ground state, with core levels and field gradients, in VASP, 2 runs (167 to 168 atoms): 568 to 605 s each on 16 vCPUs (AMD EPYC).", "LAK ground state, with core levels and field gradients, in VASP (167 atoms): 849 s on 16 vCPUs (Intel Xeon).", "HSE06 ground state, with core levels and field gradients, in VASP (167 atoms): 2,893 s on 16 vCPUs (Intel Xeon)."]}